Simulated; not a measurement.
{"formula": "La4O4Se2S", "space_group": "Amm2", "property": "Seebeck coefficient against doping and temperature", "of": {"carriers": "holes"}, "method": {"name": "Boltzmann equation at a constant relaxation time, on HSE06's bands with spin–orbit coupling, as our own script fitted them to its levels and r²SCAN's", "program": "The DFT code and BoltzTraP2 26.3.1", "known_error": "In our only tests with gaps over 1 eV in r²SCAN, on three oxides and TiCoSb, whose gaps reach 2.2 eV, it fell short of all 14 measured coefficients, typically by a third."}, "notes": ["BoltzTraP2 interpolated the bands from 591 k-points that symmetry leaves distinct, and misses further points near the edges by about 1 meV.", "Each mass is that of one parabolic band with as many holes and the same conductivity or Seebeck coefficient.", "While one sign of carrier conducts, the coefficient depends on how the relaxation time changes with energy, and not on its length. The second set of values has scattering in proportion to the density of states, which in doped crystals missed measurements by more, nearly always falling short, and sometimes had the wrong sign.", "The highest power factor is sought among the dopings of 10¹⁷ to 10²¹ per cm³ that give the coefficient the carriers' own sign, and leave the Fermi level within 0.5 eV of the gap.", "Doping only moves the Fermi level in the static crystal's bands, which is crude at 10²¹ per cm³. Phonon drag and polarons are left out, and whether the crystal can be so doped or so heated isn't calculated.", "The remaining notes are on the crystal's structure and ground state.", "The gap in r²SCAN is typically 20 to 30% too narrow, by our tests."], "caution": "Some of these results are doubtful; see the notes after them.", "values": {"net_doping_per_cm3": [1e+18, 1e+19, 1e+20, 1e+21], "seebeck_coefficient_microvolt_per_K": {"300 K": [650, 456, 282, 108], "600 K": [744, 545, 348, 147], "900 K": [768, 570, 371, 168]}, "seebeck_coefficient_with_scattering_by_density_of_states_microvolt_per_K": {"300 K": [492, 298, 142, 103], "600 K": [669, 472, 286, 142], "900 K": [740, 542, 348, 167]}, "seebeck_coefficient_by_axis_microvolt_per_K": {"a": {"300 K": [694, 498, 316, 112], "600 K": [754, 555, 356, 147], "900 K": [770, 571, 372, 166]}, "b": {"300 K": [570, 375, 201, 93], "600 K": [710, 512, 320, 154], "900 K": [767, 569, 372, 185]}, "c": {"300 K": [559, 363, 186, 58], "600 K": [669, 471, 277, 102], "900 K": [714, 515, 318, 127]}}, "conductivity_over_relaxation_time_1e18_per_ohm_m_s": {"300 K": [0.03, 0.3, 3.1, 35], "600 K": [0.032, 0.32, 3.2, 32], "900 K": [0.03, 0.3, 3.0, 29]}, "conductivity_over_relaxation_time_by_axis_1e18_per_ohm_m_s": {"a": {"300 K": [0.058, 0.59, 6.6, 89], "600 K": [0.077, 0.77, 7.8, 81], "900 K": [0.075, 0.75, 7.5, 73]}, "b": {"300 K": [0.025, 0.25, 2.2, 13], "600 K": [0.016, 0.16, 1.6, 13], "900 K": [0.015, 0.15, 1.4, 14]}, "c": {"300 K": [0.0053, 0.052, 0.45, 2.1], "600 K": [0.0028, 0.028, 0.26, 1.8], "900 K": [0.002, 0.02, 0.19, 1.5]}}, "fermi_level_below_the_valence_band_top_eV": {"300 K": [-0.1, -0.04, 0.02, 0.12], "600 K": [-0.29, -0.17, -0.05, 0.1], "900 K": [-0.49, -0.31, -0.13, 0.08]}, "conductivity_mass_in_electron_masses": {"300 K": [0.95, 0.95, 0.92, 0.81], "600 K": [0.88, 0.88, 0.88, 0.88], "900 K": [0.92, 0.92, 0.93, 0.96]}, "seebeck_mass_in_electron_masses": {"300 K": [3.4, 3.5, 4.1, 4.0], "600 K": [3.5, 3.5, 3.4, 3.0], "900 K": [2.8, 2.8, 2.8, 2.4]}, "highest_power_factor_over_relaxation_time_1e10_W_per_m_K2_s": {"300 K": 48, "600 K": 73, "900 K": 84}, "doping_at_that_power_factor_per_cm3": {"300 K": 6e+20, "600 K": 7e+20, "900 K": 8e+20}, "seebeck_coefficient_at_that_power_factor_microvolt_per_K": {"300 K": 157, "600 K": 182, "900 K": 189}, "gap_of_these_bands_eV": 2.5}, "structure": {"cell": {"a": 8.497, "b": 4.082, "c": 13.141}, "sites": [["La", "2a", 0, 0, 0], ["La", "2b", 0.5, 0, 0.0249], ["La", "4c", 0.2326, 0, 0.6913], ["O", "2a", 0, 0, 0.5889], ["O", "2b", 0.5, 0, 0.6232], ["O", "4c", 0.2415, 0, 0.0948], ["Se", "4c", 0.3543, 0, 0.3633], ["S", "2a", 0, 0, 0.3149]], "relaxed_in": "r²SCAN", "starting_structure": "a calculated one, made by putting other elements into a structure from the Materials Project or the Crystallography Open Database and relaxing it with the learned potential PET-OMat"}, "ground_state": {"method": "r²SCAN", "program": "dft", "energy_above_hull_meV_per_atom": 2, "magnetic_order": "none"}, "notes_on_the_results": {"notes": ["The bands are r²SCAN's, corrected by a fit to HSE06's own levels at 41 k-points. Near the edges the fit misses a point that is left out of it by about 7 meV, on average.", "The bands have a gap of 2.50 eV, against a gap of 1.92 eV in r²SCAN with spin–orbit coupling. HSE06 places f bands only roughly, so these results would be unreliable if the narrow f bands of La lay near a band edge, which this calculation doesn't tell.", "Within 0.3 eV of their top, the valence bands have maxima at the zone-boundary point k = (0.5, 0, 0) (one valley), at a point near k = (0.5, 0.32, 0.99) (2 valleys, 0.07 eV lower) and at the zone-boundary point k = (0.5, 0, 0) (one valley, 0.11 eV lower). Here k is in the reciprocal axes of the conventional cell. Near the valence band's top the fit misses one of HSE06's own levels by 26 meV, so a valley there may be only the fit's, and the holes' masses and coefficients may be well off. Valleys with a barrier of under 15 meV between them count as one.", "The values without an axis are for grains of all orientations side by side. It can conduct under 5% as well along c as it does at best, so the coefficient there is of little use."]}, "run_times": {"this_property": ["r²SCAN+SOC single point with band energies, 10 runs (11 atoms, 48 k-points): from 15 s (bands at 11 k-points) to 96 s (bands at 125 k-points) on 16 vCPUs, summing to 7.4 min.", "Gaussian-process model of a hybrid's correction to the bands, 3 runs: 3 to 4 s each on 4 vCPUs (AMD EPYC), summing to 11 s.", "HSE06+SOC single point with band energies, 2 runs (11 atoms, 24 k-points, light settings): 1.9 min (bands at 18 k-points) and 1.9 min (bands at 12 k-points) on 16 vCPUs (AMD EPYC).", "BoltzTraP2, band interpolation and Boltzmann transport (11 atoms, 12 bands, 591 irreducible k-points): 15 s on 4 vCPUs (AMD EPYC).", "BoltzTraP2, band interpolation and search for valleys (11 atoms, 12 bands, 591 irreducible k-points): 13 s on 4 vCPUs (AMD EPYC).", "Together these used 3.0 vCPU-hours."]}}